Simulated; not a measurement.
{"formula": "TeF6", "space_group": "Pnma", "property": "band gap", "method": {"name": "HSE06, without phonons or spin–orbit coupling, but for the values that name the coupling", "program": "dft", "known_error": "In our tests on crystals of molecules or rare-gas atoms, HSE06's gap was 2 to 4.6 eV narrower than our G₀W₀'s and 3.8 narrower than one measured band gap, though 0.3 above one edge of absorption."}, "notes": ["The change that spin–orbit coupling makes to the gap is from HSE06 made self-consistent with it."], "structure": {"cell": {"a": 9.298, "b": 8.451, "c": 4.897}, "sites": [["Te", "4c", 0.1268, 0.25, 0.0902], ["F", "4c", 0.0084, 0.25, 0.7903], ["F", "4c", 0.2445, 0.25, 0.3916], ["F", "8d", 0.0152, 0.0964, 0.2496], ["F", "8d", 0.239, 0.0967, 0.9325]], "relaxed_in": "r²SCAN+rVV10", "starting_structure": "a calculated one from the Materials Project"}, "values": {"band_gap_eV": 7.16, "gap_type": "direct", "valence_top_at": "Γ", "conduction_bottom_at": "Γ", "least_direct_gap_eV": 7.16, "band_gap_with_spin_orbit_eV": 7.16, "least_direct_gap_with_spin_orbit_eV": 7.16}, "ground_state": {"method": "r²SCAN+rVV10", "program": "dft", "energy_above_hull_meV_per_atom": 0, "band_gap_eV": 5.6, "band_gap_with_spin_orbit_eV": 5.6, "magnetic_order": "none"}, "run_times": {"this_property": ["HSE06 single point, 2 runs (28 atoms): 43 s (16 k-points) and 52 s (12 k-points) on 16 vCPUs.", "HSE06+SOC single point (28 atoms, 12 k-points): 8.2 min on 16 vCPUs (AMD EPYC).", "Together these used 2.6 vCPU-hours."]}}